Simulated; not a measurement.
{"conductor": "Ag (fcc)", "boundary": "Σ29 (423)[11-2] symmetric tilt boundary", "disorientation_deg": 46.4, "series": ["The resistance of grain boundaries in Ag (fcc): symmetric tilt about [11-2]", "The resistance of the Σ29 (423)[11-2] symmetric tilt boundary in cubic conductors"], "method": "Landauer transmission at zero bias between two semi-infinite perfect crystals, from plane-wave PAW DFT in our DFT code, in r²SCAN, PBEsol and LAK (the meta-GGA of Lebeda, Aschebrock and Kümmel), all on one structure. The junction's potential comes from a slab of 128 atoms, with about 15 Å or more of each crystal, k-points that span 38 Å or more, a Gaussian smearing of 0.1 eV and no search for lower electronic states. Each crystal's potential comes from a bulk run of its own. The plane waves fade out smoothly around 420 eV in r²SCAN, 330 eV in PBEsol and 570 eV in LAK. The conductance per area, G, is averaged over the electrons' energies at 300 K, with the atoms at rest, and is summed over 1,085 inequivalent k-points in r²SCAN, which the program refined. With G₁ and G₂ the perfect crystals' ballistic conductances, the specific resistance is 1/G − (1/G₁ + 1/G₂)/2, a formula that takes the arriving electrons' directions to be randomised. 1 fΩ m² is 10⁻¹⁵ Ω m². In r²SCAN, PBEsol and LAK we left out the program's second self-consistent run, at 300 K and on refined k-points.", "structure_found_by": "The clean boundary is flat, ordered and at 0 K. 936 trials on interatomic potentials, ranked by the learned potential PET-MAD, proposed its forms. r²SCAN relaxed the best in a periodic bicrystal, whose boundaries are about 13 Å apart, and this is the lowest that ended soundly, or the simplest that ties with it. It was then set between two perfect crystals at r²SCAN's lattice, which were held at the offset of that bicrystal's grains, and r²SCAN relaxed the 19 Å between them again, in a slab with about 7 Å or more of each.", "tests": "On 15 ordered grain boundaries in 11 conductors, 25 Å of each crystal in the slab changed the resistance by at most 0.5%. Relaxing a region about 10 Å thicker around each of those boundaries changed its resistance by at most 2%. As a second code, SIESTA with TBtrans repeated 200 of our smaller ordered boundaries in PBEsol, on the same structures and by the same formula. Of those, 95 had a guest, and 183 were drawn at random. It gave no result on 2 more. Our DFT code's whole resistance differed from SIESTA's by a median 1.3%, and by at most 20%.", "lab_check": "This method missed its lab check. As a share of what measured polycrystals show for each boundary crossed, which is itself uncertain by up to twofold, the median resistance of clean coincidence boundaries was about 90% in Al, 20% in Cu and 20% in Ni. Against less certain measurements it was about 50% in Au and 80% in Mo. Aluminium's coherent twin resisted 9 times as much as in its one measurement, in each of two programs. Earlier studies by this method missed too, as real boundaries in bulk metals resisted more than the calculated ones.", "results": {"r²SCAN": {"specific_resistance_fOhm_m2": 0.231, "conductance_per_fOhm_m2": 0.7272, "perfect_crystal's_ballistic_conductance_per_fOhm_m2": 0.874, "percent_of_channels_reflected": 16.8, "program's_estimate_of_the_k_sum's_error_in_the_conductance_percent": 0.4}, "PBEsol": {"specific_resistance_fOhm_m2": 0.249, "conductance_per_fOhm_m2": 0.7154, "perfect_crystal's_ballistic_conductance_per_fOhm_m2": 0.871, "percent_of_channels_reflected": 17.8, "program's_estimate_of_the_k_sum's_error_in_the_conductance_percent": 0.5}, "LAK": {"specific_resistance_fOhm_m2": 0.22, "conductance_per_fOhm_m2": 0.7342, "perfect_crystal's_ballistic_conductance_per_fOhm_m2": 0.876, "percent_of_channels_reflected": 16.2, "program's_estimate_of_the_k_sum's_error_in_the_conductance_percent": 0.4}}, "range_across_methods_as_percent_of_their_mean": 12.5, "resistivity_that_one_such_boundary_across_a_line_every_10_nm_would_add_uOhm_cm": {"r²SCAN": 2.31, "PBEsol": 2.49, "LAK": 2.2}, "copper_calculated_likewise": {"boundary": "Σ29 (423)[11-2] symmetric tilt boundary", "specific_resistance_fOhm_m2": {"r²SCAN": 0.252, "PBEsol": 0.249, "LAK": 0.261}, "this_boundary's_over_that": {"r²SCAN": 0.92, "PBEsol": 1.0, "LAK": 0.84}}, "the_boundary": {"about": "In r²SCAN, for the clean boundary in the periodic bicrystal. A bond joins atoms within 3.5 Å. An atom is disturbed if its neighbours lie, as a root mean square, over a tenth of the shortest bond from their places in either grain.", "lattice_constants_A": [4.105, 4.105, 4.105], "energy_J_m2": 0.535, "excess_volume_A3_per_A2": 0.34, "repeat's_area_A2": 45.4, "the_boundary's_plane_is": "a glide plane", "disturbed_atoms_per_nm2": 30.9, "net_bonds_missing_per_nm2": 22.0, "shortest_distances_A": {"bicrystal": {"Ag–Ag": 2.7}, "bulk": {"Ag–Ag": 2.9}}}, "its_electrons": {"method": "r²SCAN", "percent_reflected_at_0.15_eV_below_the_Fermi_level_at_it_and_0.15_eV_above": [16, 17, 18], "least_and_most_Bader_charge_e": {"between_the_crystals": {"Ag": [-0.04, 0.01]}, "in_the_lower_crystal": {"Ag": 0.0}}}, "structure": {"repeat_in_the_plane_A": [[5.0276, 0.0, 0.0], [1.6759, 9.0249, 0.0]], "lower_crystal": {"fills_the_heights_below_A": 3.221, "vectors_A": [[5.0276, 0.0, 0.0], [1.6759, 9.0249, 0.0], [-2.5138, -1.4004, 0.3811]], "atoms_A": [["Ag", 3.771, 6.769, 6.461]]}, "atoms_between_A": [["Ag", 2.097, 8.943, 3.413], ["Ag", 4.612, 7.546, 3.798], ["Ag", 2.1, 6.145, 4.183], ["Ag", 4.612, 4.75, 4.549], ["Ag", 2.091, 3.341, 4.931], ["Ag", 4.607, 1.934, 5.312], ["Ag", 2.1, 0.536, 5.707], ["Ag", 6.297, 8.165, 6.095], ["Ag", 3.781, 6.776, 6.48], ["Ag", 1.26, 5.364, 6.852], ["Ag", 3.773, 3.967, 7.195], ["Ag", 1.245, 2.556, 7.589], ["Ag", 3.773, 1.148, 7.993], ["Ag", 2.945, 8.799, 8.405], ["Ag", 5.468, 7.393, 8.768], ["Ag", 2.938, 5.997, 9.126], ["Ag", 5.433, 4.552, 9.514], ["Ag", 2.948, 3.177, 9.808], ["Ag", 0.365, 1.773, 10.298], ["Ag", 2.949, 0.342, 10.747], ["Ag", 2.109, 8.05, 11.098], ["Ag", 4.66, 6.576, 11.391], ["Ag", 2.081, 5.163, 11.735], ["Ag", 2.111, 2.467, 12.32], ["Ag", 4.606, 3.864, 12.34], ["Ag", 5.443, 8.376, 13.505], ["Ag", 2.949, 6.979, 13.525], ["Ag", 1.243, 0.651, 14.11], ["Ag", 3.822, 2.063, 14.454], ["Ag", 1.271, 3.538, 14.747], ["Ag", 3.787, 4.855, 15.098], ["Ag", 1.203, 6.285, 15.547], ["Ag", 3.786, 7.689, 16.037], ["Ag", 4.595, 0.039, 16.331], ["Ag", 2.1, 1.485, 16.719], ["Ag", 4.63, 2.881, 17.077], ["Ag", 2.107, 4.287, 17.44], ["Ag", 4.611, 5.661, 17.852], ["Ag", 2.083, 7.068, 18.256], ["Ag", 4.611, 8.479, 18.65], ["Ag", 0.422, 0.852, 18.992], ["Ag", 2.943, 2.264, 19.365], ["Ag", 5.459, 3.652, 19.75], ["Ag", 2.937, 5.049, 20.138], ["Ag", 5.445, 6.447, 20.533], ["Ag", 2.929, 7.853, 20.914], ["Ag", 3.774, 0.238, 21.296], ["Ag", 1.262, 1.633, 21.662], ["Ag", 3.774, 3.033, 22.047], ["Ag", 1.259, 4.431, 22.432]], "upper_crystal": {"fills_the_heights_above_A": 22.623, "vectors_A": [[-5.0276, 0.0, 0.0], [-1.6759, -9.0249, 0.0], [2.5138, 1.4004, 0.3811]], "atoms_A": [["Ag", 2.933, 2.256, 19.384]]}}, "run_times": ["r²SCAN relaxation between two leads, in our DFT code (86 atoms): 12 s on one H100.", "r²SCAN transmission in our DFT code (128 atoms): 144 s on one H100.", "PBEsol transmission in our DFT code (128 atoms): 151 s on one H100.", "LAK transmission in our DFT code (128 atoms): 167 s on one H100."]}